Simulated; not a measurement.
{"formula": "Si5O(PO4)6", "space_group": "R-3", "property": "point defect", "of": {"defect": "interstitial H"}, "method": {"name": "r²SCAN supercell at one k-point, searched from several starting structures in PBEsol, corrected for its size, and set against HSE06's band edges", "program": "VASP 6.6.1, with our DFT code for the band edges and the permittivity, and pydefect 0.10.1 for the correction", "known_error": "Hydrogen's levels were 0.07 eV from measured ones on average in eight semiconductors, though in wide gaps it came out deep where a shallow state is also seen; formation energies were 0.5 eV off for Schottky and Frenkel pairs, nearly all in halides, and a like calculation of neutral oxygen vacancies was 0.8 eV off."}, "notes": ["Charges from +1 to −1 were calculated, in a supercell of 108 atoms whose images lie 9.3 Å apart. There, at one mean-value k-point, away from Γ, VASP relaxed eleven defect structures with PBEsol, and then, with r²SCAN, the best at each charge that the defect held. A relaxation stops, often at its first step in the second functional, once it is predicted to gain under 4 meV more in the first or 8 meV in the second, and that gain is counted. One that runs out of steps may have up to 50 meV left. The size correction (after Kumagai and Oba) uses a static permittivity of 5.0 to 5.4 by axis.", "Only its likeliest places were calculated, so a lower one may have been missed. Only the nearest neighbours are listed, so longer bonds may be left out. HSE06 often makes so wide a gap too narrow, by a few tenths of an eV or, in the widest, by over 2 eV, so levels may lie further from one edge or both than is given, and one just inside the true gap may be missed. The edges' error also passes into the formation energies of charged states, and of those with a shallow or localised carrier.", "The remaining notes are on the crystal's structure and ground state.", "The gap in r²SCAN is typically 20 to 30% too narrow, by our tests."], "structure": {"cell": {"a": 7.868, "c": 24.196}, "sites": [["Si", "3a", 0, 0, 0], ["Si", "6c", 0, 0, 0.1799], ["Si", "6c", 0, 0, 0.4342], ["P", "18f", 0.0191, 0.2856, 0.9075], ["O", "3b", 0, 0, 0.5], ["O", "18f", 0.0206, 0.8188, 0.4101], ["O", "18f", 0.0647, 0.2092, 0.9593], ["O", "18f", 0.0804, 0.8742, 0.7783], ["O", "18f", 0.0828, 0.87, 0.1374]], "relaxed_in": "r²SCAN", "starting_structure": "a calculated one from the Materials Project"}, "values": {"host_band_gap_eV": 7.84, "stable_charges": [1, -1], "transition_levels": [{"charges": "+1/-1", "above_valence_band_eV": 4.33, "below_conduction_band_eV": 3.51}], "formation_energy_with_fermi_level_at_valence_band_top_eV": {"+1": -1.94, "0": 3.02, "-1": 6.73}, "formation_energy_with_fermi_level_in_mid_gap_eV": 1.98, "growth_for_these_energies": {"favours_the_defect": "most", "chemical_potentials_from_elements_at_0_K_eV": {"H": -0.71}, "in_equilibrium_with": ["H₂ gas at 1000 K and 1 bar"]}}, "ground_state": {"method": "r²SCAN", "program": "our DFT code", "energy_above_hull_meV_per_atom": 0, "magnetic_order": "none"}, "notes_on_the_results": {"notes": ["Aligned by the mean electrostatic potential, HSE06's valence-band top lies 0.90 eV below r²SCAN's, and its conduction-band bottom 0.26 eV above r²SCAN's, whose gap is 6.69 eV with the supercell's settings. Unless it is said below, a deep level stays put while those edges move, so its depth changes by that edge's shift.", "The level (+1/−1) takes more than one electron at once (negative U), and there the charge 0 lies 0.62 eV higher.", "At a charge of +1, it has 1 O at 0.97 Å. At a charge of −1, it has 1 Si at 1.49 Å.", "H₂ is taken as no richer than at 1000 K and 1 bar, and all else is at 0 K. Steam and hydrogen's other gaseous compounds are counted only as solids at 0 K, so in a crystal that hydrogen reduces easily the true formation energy is higher. With the Fermi level less than 1.94 eV above the valence-band top, or less than 1.12 eV below the conduction-band bottom, its energy is below zero, so it would form until it had pushed the Fermi level back."]}, "run_times": {"this_property": ["Our DFT code, r²SCAN single point (36 atoms, 25 k-points): 10 s on 4 vCPUs (AMD EPYC).", "Our DFT code, HSE06 single point with band energies (36 atoms, 16 k-points, bands at 1 k-point): 66 s on 16 vCPUs (AMD EPYC).", "Our DFT code, r²SCAN single point with band energies (36 atoms, 4×4×4 k-mesh, bands at 4 k-points): 8 s on 16 vCPUs (AMD EPYC).", "Our DFT code, r²SCAN DFPT Γ-point phonons, permittivity and Born charges with their ground state (36 atoms, 25 k-points, further k-points of its own for the field's response): 82 s on 16 vCPUs (AMD EPYC).", "pydefect, finite-size charge corrections, 11 runs: 2 to 3 s each on 4 vCPUs (AMD EPYC), summing to 31 s.", "Its runs, timed or not, include those on the perfect crystal, and any on an element, but not those behind its hull of competing phases."]}}